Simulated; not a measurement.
{"formula": "Tb3Cu3Sb4", "space_group": "I-43d", "property": "point defect", "of": {"defect": "interstitial Cu"}, "method": {"name": "DD-RSH-CAM supercell at one k-point, with the atoms held where r²SCAN left them after a search in PBEsol, and corrected for its size", "program": "VASP 6.6.1, with our DFT code for the band gap and the permittivities, and pydefect 0.10.1 for the correction"}, "notes": ["Where Cu has a partly filled d or f shell, its levels are less sure, since its structures and spins come from semilocal functionals, and a hybrid too can misplace such a shell.", "Only its likeliest places were calculated, so a lower one may have been missed. Only the nearest neighbours are listed, so longer bonds may be left out.", "A shallow level's depth isn't the hybrid's own, since the model takes its mass and permittivity from the study in r²SCAN.", "The remaining notes are on the crystal's structure and ground state.", "Tb is calculated as trivalent, with its 4f electrons held in the core, so their moment and levels are left out. Its PAW file is pslibrary's, regenerated with an added f projector that was set by agreement with VASP.", "With spin–orbit coupling a gap in r²SCAN is usually too narrow, so it needn't be nearer the real one than the gap without.", "The ground state's values with spin–orbit coupling are our DFT code's without it, plus the changes that VASP finds in r²SCAN, since our DFT code can't add it with our PAW files that hold 4f electrons in the core."], "caution": "Some of these results are doubtful; see the notes after them.", "structure": {"cell": {"a": 9.564}, "sites": [["Tb", "12a", 0.375, 0, 0.25], ["Cu", "12b", 0.875, 0, 0.25], ["Sb", "16c", 0.0787, 0.0787, 0.0787]], "relaxed_in": "r²SCAN", "starting_structure": "a calculated one from the Materials Project"}, "values": {"host_band_gap_eV": 0.36, "stable_charges": [1, 0], "transition_levels": [{"charges": "+1/0", "above_valence_band_eV": 0.36, "below_conduction_band_eV": 0.0, "kind": "shallow donor"}]}, "ground_state": {"method": "r²SCAN", "program": "our DFT code", "energy_above_hull_meV_per_atom": 0, "magnetic_order_without_4f_moments": "none"}, "notes_on_the_results": {"notes": ["Charges from +3 to −1 were calculated, in a supercell of 60 atoms whose images lie 9.6 Å apart. There, at one mean-value k-point, away from Γ, VASP relaxed nine defect structures with PBEsol, and then, with r²SCAN, the best at each charge that the defect held. A relaxation stops, often at its first step in the second functional, once it is predicted to gain under 4 meV more in the first or 8 meV in the second, and that gain is counted. One that runs out of steps may have up to 50 meV left. The size correction (after Kumagai and Oba) uses a static permittivity of 27, from our DFT code's perturbation theory with r²SCAN. That functional gives this crystal a direct gap of only 0.46 eV, so the permittivity is a rough one, from a coarse k-mesh that avoids the points of high symmetry.", "VASP then ran DD-RSH-CAM on two of the defect's structures and on the perfect cell, with the atoms held. Those are the states that were stable in r²SCAN or might become so, with any other spin that lay lowest in PBEsol but that neither of the two could hold, and the hybrid hasn't tested any other charge. The valence-band top is the perfect cell's highest level, moved by r²SCAN's step from its k-point to the true top, and the gap of 0.4 eV is DD-RSH-CAM's by our DFT code. These values leave out spin–orbit coupling, which narrows the ground state's gap by 0.10 eV. The 4f electrons of Tb are held in the core, so any band edge, level or trapping that they would bring is left out. DD-RSH-CAM's share of exact exchange falls from 100% at short range to 4% at long range, which is the inverse of the crystal's electronic permittivity, and is half way between at 0.4 Å. In our tests DD-RSH-CAM gives Cu₂O its measured gap, but makes those of CuCl, CuBr and CuI 0.5 to 0.8 eV too wide.", "As the Fermi level rises through the gap, the defect's charge goes from +1 to 0. (+1/0) is shallow: no deeper state of its electron was found, and a hydrogen-like model with a calculated band mass of 0.27 free-electron masses binds it by under 0.01 eV. No negative state was found to be stable in the gap.", "Counting from the valence-band top, the study from r²SCAN's energies, in HSE06's gap of 0.6 eV, has (+1/0) shallow, under 0.01 eV from the conduction-band bottom by a hydrogen-like model.", "At a charge of +1, it has 2 Sb at 2.36 to 2.43 Å, 3 Tb at 2.77 to 2.80 Å and 3 Cu at 2.77 to 2.83 Å.", "In DD-RSH-CAM some of the charge is in a band at a charge of 0, so that state is left out.", "These further numbers aren't settled. A state at a charge of 0 isn't counted, since some of the charge is in a band. If it is counted, then by DD-RSH-CAM's own states, at +1 and 0, (+1/0) lies 0.37 eV inside the conduction band. The energy of so spread an electron depends on the cell. At its one k-point, the perfect crystal's lowest empty level lies 0.61 eV above the conduction-band bottom, and the electron gains up to 0.08 eV by exchange with itself.", "The remaining notes are on the crystal's structure and ground state.", "The ground state's band edges weren't searched for again with spin–orbit coupling, so its gap with that may be too wide.", "Without spin–orbit coupling, a narrow gap in r²SCAN of a compound of Sb, Te, Hg or Tl can be too wide as well as too narrow."], "on_the_method": {"known_error": "This sort of defect wasn't checked systematically, but donors' levels deeper than 0.1 eV were 0.4 eV from measured ones on average, and anion vacancies' 0.2 eV."}}, "run_times": {"this_property": ["Our DFT code, r²SCAN DFPT permittivity and Born charges with their ground state, 2 runs (20 atoms): 3.7 min (5×5×5 k-mesh, 10×10×10 k-mesh for the field's response in a reduced basis) and 4.4 min (3×3×3 k-mesh) on 16 vCPUs (AMD EPYC).", "Our DFT code, RPA@r²SCAN dielectric matrix at one q-point with its ground state (20 atoms, 1 k-point, 1,825 empty bands, 150 eV screening cutoff): 74 s on 16 vCPUs (Intel Xeon).", "Our DFT code, DD-RSH-CAM single point (20 atoms, 32 k-points): 2.6 min on 16 vCPUs (AMD EPYC).", "Our DFT code, DD-RSH-CAM's screened stand-in single point with band energies (20 atoms, 32 k-points, bands at 1 k-point): 2.3 min on 16 vCPUs (AMD EPYC).", "Our DFT code, r²SCAN single point (20 atoms, 3×3×3 k-mesh): 27 s on 4 vCPUs (Intel Xeon).", "Our DFT code, HSE06 single point with band energies (20 atoms, 32 k-points, bands at 1 k-point): 5.8 min on 16 vCPUs (Intel Xeon).", "Our DFT code, r²SCAN single point with band energies (20 atoms, 4×4×4 k-mesh, bands at 4 k-points): 62 s on 4 vCPUs (Intel Xeon).", "Our DFT code, r²SCAN DFPT Γ-point phonons with their ground state (20 atoms, 3×3×3 k-mesh): 13 min on 16 vCPUs (AMD EPYC).", "pydefect, finite-size charge corrections, 10 runs: 2 to 3 s each on 4 vCPUs, summing to 21 s.", "Its runs, timed or not, include those on the perfect crystal, and the semilocal search for the defect's structures."]}}